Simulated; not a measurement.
{"formula": "FeMo6Se8", "space_group": "P1", "property": "orbital make-up of the electronic states", "method": {"name": "r²SCAN, with Löwdin's projections of the states", "program": "our DFT code", "known_error": "In our tests on 61 crystals, our DFT code and VASP agreed within 0.05 eV on a centre and 1 point on a share nine times in ten, but another choice of orbitals often changes a share by 10 to 60% of itself, and typically moves a centre by 0.1 eV, or by 0.3 for an early metal's d and 0.7 for a metal's p."}, "notes": ["Our DFT code projects the states on free atoms' orbitals, made orthogonal by Löwdin's method, and our own script averages over energy, so counts and shares are approximate.", "A shell's centre is the mean energy of the middle 80% of its filled states, over all its element's atoms, and its marks are the means around their 10% and 90% points. Its count includes its share of the bonds, so a formally empty shell has one too.", "Energies are from the valence-band top, and states are counted down to −12 eV, or −17 for Mo 4d and Se 4p. A shell may have gaps between its marks, so its centre is a mean and needn't be a level. Weight in a distant band can pull a mark far out, and the centre too.", "The shares of the highest filled and the lowest empty state are means over any states that are degenerate with them. Those within 0.3 eV can differ, since a flatter band nearby can outweigh that state.", "The rest of the states lies in shells that aren't named, such as most elements' outer s, or in no orbital, as between the atoms. Most metals' empty p shells aren't projected on, so their neighbours' counts and shares take in part of that weight.", "These states are calculated without spin–orbit coupling, which would split Se 4p.", "The remaining notes are on the crystal's structure and ground state.", "r²SCAN's large moments can open a gap in a chalcogenide or pnictide of Fe, Co or Ni that is really a metal, as FeSe is, though a real gap may also be over twice as wide.", "r²SCAN can choose the wrong magnetic order, or give one to a crystal that really has none.", "r²SCAN puts the magnetic metals Cr, Fe and Co too low in energy beside many of their compounds, so this crystal's energy above the hull may be too high."], "caution": "The crystal's structure or ground state is in some doubt; see the notes after the results.", "values": {"filled_shells": {"Fe 3d": {"electrons_per_atom": 6.4, "centre_eV": -3.72, "lower_mark_eV": -5.4, "upper_mark_eV": -1.2}, "Mo 4d": {"electrons_per_atom": 5.2, "centre_eV": -2.51, "lower_mark_eV": -6.1, "upper_mark_eV": -0.6}, "Se 4p": {"electrons_per_atom": 4.4, "centre_eV": -3.44, "lower_mark_eV": -5.5, "upper_mark_eV": -1.2}}, "shares_within_0.3_eV_of_the_valence_band_top_percent": {"Mo 4d": 58, "Se 4p": 31, "Fe 3d": 6, "the rest": 4}, "shares_within_0.3_eV_of_the_conduction_band_bottom_percent": {"Mo 4d": 56, "Se 4p": 29, "Fe 3d": 11, "the rest": 5}, "shares_of_the_highest_filled_state_percent": {"Mo 4d": 55, "Se 4p": 33, "Fe 3d": 8, "the rest": 4}, "shares_of_the_lowest_empty_state_percent": {"Mo 4d": 61, "Se 4p": 29, "Fe 3d": 4, "the rest": 6}}, "structure": {"cell": {"a": 6.803, "b": 6.827, "c": 6.912, "alpha": 92.22, "beta": 92.24, "gamma": 94.69}, "sites": [["Fe", "1a", 0, 0, 0], ["Mo", "1a", 0.1038, 0.0653, 0.3643], ["Mo", "1a", 0.2774, 0.7557, 0.4937], ["Mo", "1a", 0.3197, 0.0974, 0.7033], ["Mo", "1a", 0.4033, 0.9306, 0.1725], ["Mo", "1a", 0.4493, 0.2787, 0.3971], ["Mo", "1a", 0.6176, 0.9688, 0.5196], ["Se", "1a", 0.0775, 0.7125, 0.1673], ["Se", "1a", 0.142, 0.385, 0.5722], ["Se", "1a", 0.2626, 0.2576, 0.0616], ["Se", "1a", 0.4834, 0.7863, 0.8128], ["Se", "1a", 0.5843, 0.6473, 0.3105], ["Se", "1a", 0.6495, 0.2993, 0.7138], ["Se", "1a", 0.7441, 0.1383, 0.2049], ["Se", "1a", 0.9772, 0.8782, 0.6648]], "relaxed_in": "r²SCAN", "starting_structure": "a calculated one from the Alexandria database"}, "ground_state": {"method": "r²SCAN", "program": "our DFT code", "energy_above_hull_meV_per_atom": 23, "magnetic_order": "antiferromagnetic"}, "notes_on_the_results": {"notes": ["The remaining notes are on the crystal's structure and ground state.", "Learned potentials relaxed some other structures of this formula and put them higher, and DFT didn't calculate them, so one may still be lower."]}, "run_times": {"this_property": ["Our DFT code, r²SCAN single point with density of states (30 atoms, 45 k-points, 288-point k-mesh for the density of states, spin-polarised): 28 min on 16 vCPUs (Intel Xeon)."]}}